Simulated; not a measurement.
{"formula": "Mo2S3", "space_group": "P2_1/m", "property": "relaxed structure and ground state", "method": {"name": "B3LYP", "program": "dft", "in_general": "The crystal is relaxed with density functional theory in a plane-wave PAW code, using B3LYP, a hybrid functional that was fitted to molecules, with a fifth of exact exchange, with spin. DFT starts from a learned potential's guess (PET-MAD or PET-OMat) where that lies near the starting structure, and from the starting structure too where the guess goes far. A few collinear magnetic orders are tried wherever a moment survives, and the relaxation keeps the starting symmetry unless such an order lowers it. All this is at 0 K, for perfectly ordered crystals, without zero-point energy, spin–orbit coupling, a Hubbard U or long-range dispersion forces. Here r²SCAN relaxes each crystal first and searches its magnetic orders. B3LYP then relaxes it again on a coarser k-mesh, and its energy is corrected to the usual mesh by the change that r²SCAN shows between the two. In HSE06, where we tested it, that leaves an error of about 2 meV per atom in an insulator, and up to 20 in a metal. Where both functionals give a crystal no moments and a gap of over 0.15 eV, and r²SCAN shows that the coarser mesh displaces its structure, that is corrected in the same way."}, "notes": ["B3LYP began from r²SCAN's result, and ran on a coarser k-mesh. Its energy is corrected to the usual mesh by the change that r²SCAN shows between the two, which in a metal leaves it uncertain by 5 to 20 meV per atom."], "values": {"volume_Å3_per_atom": 17.44, "density_g_per_cm3": 5.49, "formation_energy_eV_per_atom": -0.718, "band_gap_eV": 0.0, "magnetic_order": "none"}, "structure": {"cell": {"a": 6.22, "b": 3.272, "c": 8.798, "beta": 103.03}, "sites": [["Mo", "2e", 0.1051, 0.25, 0.117], ["Mo", "2e", 0.3167, 0.25, 0.511], ["S", "2e", 0.5017, 0.25, 0.3067], ["S", "2e", 0.7269, 0.25, 0.0116], ["S", "2e", 0.9678, 0.25, 0.658]], "relaxed_in": "B3LYP", "starting_structure": "a measured one from the Crystallography Open Database", "before_relaxation": {"space_group": "P2_1/m", "cell": {"a": 6.092, "b": 3.208, "c": 8.634, "beta": 102.43}, "sites": [["Mo", "2e", 0.108, 0.25, 0.132], ["Mo", "2e", 0.31, 0.25, 0.509], ["S", "2e", 0.505, 0.25, 0.303], ["S", "2e", 0.729, 0.25, 0.016], ["S", "2e", 0.963, 0.25, 0.661]]}}, "measured": ["Measured at an unlisted temperature: a = 6.092 Å, b = 3.208 Å, c = 8.634 Å and β = 102.43° (Journal of Solid State Chemistry 2, 188, 1970; COD 1527605). The relaxed volume is 5.9% larger. In the measured cell, the relaxed fractional coordinates put every atom within 0.13 Å of its measured place. One Mo atom's 2 nearest Mo in the measured crystal lie at a mean of 2.87 Å, and in the relaxed one the same atoms lie at a mean of 2.72 Å. Either the calculation or the measurement may be at fault, since published coordinates are often much less sure than the cell."], "notes_on_the_results": {"notes": ["Relaxed Mo₂S₃: space group P2_1/m, 10 atoms in the primitive cell, 17.44 Å³ per atom, 5.49 g/cm³", "Neighbours: Mo1 has 6 S (3 at 2.33 to 2.36 and 3 at 2.65 to 2.68 Å) and 4 Mo (2 at 2.72 and 2 at 3.27 Å) [MoS₆ octahedron, uneven bonds, angles 75 to 109°]. Mo2 has 6 S at 2.34 to 2.77 Å and 4 Mo (2 at 2.85 and 2 at 3.27 Å) [MoS₆ octahedron, uneven bonds, angles 76 to 106°]. S1 has 4 Mo (1 at 2.34, 2 at 2.39 and 1 at 2.65 Å). S2 has 3 Mo (1 at 2.33 and 2 at 2.36 Å). S3 has 5 Mo (2 at 2.61, 2 at 2.68 and 1 at 2.77 Å).", "Formation energy: −0.718 eV per atom, from bcc Mo (space group Im-3m) and orthorhombic S₈ (space group Fddd).", "Magnetism: no moments. r²SCAN puts a state with moments lower, but this is the lowest that B3LYP reached.", "r²SCAN had relaxed the crystal to 16.70 Å³ per atom.", "Band gap (B3LYP): none, so it is a metal."]}, "run_times": {"this_calculation": ["r²SCAN single point, 4 runs (10 atoms): from 6 s (192 k-points, light settings) to 14 s (60 k-points, spin-polarised) on 4 vCPUs (AMD EPYC), summing to 37 s.", "r²SCAN single point, 13 runs: from 4 s (10 atoms, 192 k-points, spin-polarised, light settings) to 24 s (10 atoms, 480 k-points, spin-polarised) on 16 vCPUs, summing to 2.7 min.", "r²SCAN relaxation, 2 runs (10 atoms): 17 s (240 k-points, spin-polarised, 7 steps) and 18 s (528 k-points, 6 steps) on 16 vCPUs (AMD EPYC).", "r²SCAN+U single point, 8 runs (10 atoms): from 8 s to 38 s (both of those: 60 k-points, spin-polarised) on 4 vCPUs (AMD EPYC), summing to 2.0 min.", "r²SCAN+U single point, 32 runs (spin-polarised): from 6 s (10 atoms, 216 k-points, light settings) to 43 s (20 atoms, 96 k-points, light settings) on 16 vCPUs, summing to 7.3 min.", "r²SCAN+U search for the lowest filling of the orbitals (10 atoms, 18 k-points, spin-polarised, light settings): 92 s on 4 vCPUs (AMD EPYC).", "r²SCAN+U single point (10 atoms, 192 k-points, spin-polarised, light settings): 1.7 min on 16 vCPUs (AMD EPYC).", "B3LYP single point, 8 runs: from 77 s (10 atoms, 96 k-points) to 18 min (20 atoms, 48 k-points, spin-polarised) on 16 vCPUs, summing to 74 min.", "PBEsol+U single point, 10 runs (spin-polarised): from 4 s to 17 s (both of those: 10 atoms, 18 k-points) on 4 vCPUs (AMD EPYC), summing to 88 s.", "PBEsol+U search for the lowest filling of the orbitals, 2 runs (spin-polarised, light settings): 19 s (20 atoms, 15 k-points) and 57 s (10 atoms, 18 k-points) on 4 vCPUs (AMD EPYC).", "B3LYP relaxation, 2 runs (10 atoms, 96 k-points, 7 steps): 9.2 min and 13 min (spin-polarised) on 16 vCPUs (AMD EPYC).", "Together these used 29 vCPU-hours."]}}